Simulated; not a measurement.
{"formula": "Ca4Au2N", "space_group": "I4/mmm", "property": "Mössbauer parameters", "of": {"nucleus": "197Au"}, "method": {"name": "r²SCAN", "program": "dft", "known_error": "Those of linear gold(I) were 11 to 38% too small, and those of square-planar gold(III) up to 1.9 mm/s off, most of all where the measured one is near zero."}, "notes": ["Spin–orbit coupling is left out, which can move the gradients at and beside Au. In our tests it moved some heavy elements' by next to nothing, and Bi's in Bi₂Se₃ by over half.", "The line was fitted to shifts from −1.47 to +2.45 mm/s, so one outside that range may be further off."], "values": {"sites": {"Au": {"isomer_shift_mm_per_s": null, "quadrupole_splitting_mm_per_s": 0.81, "Vzz_1e21_V_per_m2": 7.68, "asymmetry": 0, "Vzz_axis": "along c (towards a neighbouring Ca)"}}}, "structure": {"cell": {"a": 4.731, "c": 15.097}, "sites": [["Ca", "4c", 0, 0.5, 0], ["Ca", "4e", 0, 0, 0.1627], ["Au", "4e", 0, 0, 0.3618], ["N", "2a", 0, 0, 0]], "relaxed_in": "r²SCAN", "starting_structure": "a calculated one from the Alexandria database"}, "ground_state": {"method": "r²SCAN", "program": "dft", "energy_above_hull_meV_per_atom": 45, "magnetic_order": "none"}, "notes_on_the_results": {"notes": ["The parameters are for atoms at rest. Velocities are for the γ ray of 77.3 keV. The splitting has the sign of eQVzz, for the ground level's tabulated quadrupole moment Q of +547 mb (Stone, IAEA, INDC(NDS)-0833, 2021).", "At Au the isomer shift comes out as +7.16 mm/s.", "By Löwdin's projections in the DFT code, Au's d orbitals hold 9.74 electrons, and dxy + dx²−y² − (dxz + dyz)/2 − dz² is +0.01, with z along the axis of Vzz. These counts move charge from anions to cations, so they compare only between sites with like neighbours, and to about 0.03 electron. A positive imbalance makes Vzz more positive, but uneven p orbitals, which aren't counted, often outweigh it.", "The isomer shift is against a source in Pt, from the density at the nucleus by a straight line that is fitted to the measured shifts of 12 sites. It misses those by nearly a fifth of their range, so the shift isn't given as a value."]}, "run_times": {"this_property": ["r²SCAN single point with electric field gradients (7 atoms, 2,304 k-points): 99 s on 4 vCPUs (Intel Xeon).", "r²SCAN single point with electric field gradients on a coarser k-mesh as a check (7 atoms, 1,125 k-points): 17 s on 4 vCPUs (Intel Xeon).", "r²SCAN single point (7 atoms, 512 k-points): 13 s on 4 vCPUs (AMD EPYC).", "Together these used 8.6 vCPU-minutes."]}}